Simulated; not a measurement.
{"material": "amorphous SiO₂/largely crystalline HfO₂ with an oxide layer of 50% Ce and 50% Gd", "family": "dipole layers between amorphous silica and largely crystalline hafnia", "design": {"dopant": "Ce", "codopant": "Gd", "share": 50}, "added_cations_1e14_per_cm2": {"Ce": 3.63, "Gd": 3.63}, "method": "Learned potentials made this structure. NEP89 quenched the two films, and PET-MAD relaxed them, and then, with every mass set to 25 u, melted the middle of the stack at 5000 K, held it at 3200 K for 4.5 ps, cooled it to 1400 K in 9 ps and then to 100 K, and relaxed it. r²SCAN in VASP at 420 eV (PAW, Γ point, dipole correction) then relaxed it for up to 12 steps, towards 0.12 eV/Å. Atoms tagged 0 stayed where the potentials put them, and those tagged 2 moved as one body. A threshold shift is the vacuum step of a blank, which is the same stack with a layer of HfO₂, less this stack's. The learned potential is poor for open 4f shells, so it melted Y in place of Gd, and only the DFT relaxation tells the two apart. There Gd is trivalent, with its 4f electrons held in the core, so their levels are left out of the gap. Our DFT code has no PAW file of Eu, Gd or Yb with 4f in the core, so VASP calculated these cells. The undoped ones are our DFT code's.", "check_against_measurements": "This method missed its check: for six elements, differences between mean shifts were 0.32 V off, where 0.25 was allowed and predicting no change gives 0.44. That supports a large change's direction, and not its size. The other quantities are unchecked. No measured shift was compared for Ce. Measured with Gd alone, in other stacks: about −0.35 V from a cap of unknown dose, though +0.11 V without the gate's silicon overlayer (Caraveo-Frescas et al., Applied Physics Letters, 2012).", "limits": "There is no silicon channel, gate metal or fixed charge, and the layer was put at the interface by hand. The potentials have no explicit long-range electrostatics. PET-MAD's energies favour large dipoles more than r²SCAN's do, so it probably exaggerates differences between layers. The slab's free faces can set its gap. The melt's height is fixed by an assumed volume for each oxide, which the added thickness mostly repeats.", "note": "This is one small glass. Its step scatters from glass to glass by 0.6 to 1.2 V, depending on the layer, so only the mean of many is a prediction. A state's shares are of its weight inside VASP's PAW spheres, and another division would give other shares.", "zero_of_the_shifts": "The blank only adds HfO₂ to HfO₂, which should shift nothing, yet its vacuum step lies 0.26 ± 0.05 V from that of the stack with no layer, for an unknown cause. So the zero of these shifts is unsure by about that much, and those from the blank were mostly more negative than the measured ones.", "threshold_shift_of_all_cells_V": {"mean": -0.372, "standard_error": 0.061, "cells": 125, "mean_from_the_stack_with_no_layer": -0.116}, "r2SCAN": {"vacuum_step_hafnia_less_silica_eV": -0.93, "slab_gap_eV": 1.646, "highest_filled_state_shares": {"O": 0.9, "Si": 0.0, "Hf": 0.04, "Gd": 0.02, "Ce": 0.04}, "lowest_empty_state_shares": {"O": 0.01, "Si": 0.0, "Hf": 0.0, "Gd": 0.0, "Ce": 0.99}, "threshold_shift_V": -0.563, "largest_force_left_eV_per_angstrom": 0.458, "dopants": {"Ce": {"effective_coordination_number": 4.49, "oxygen_bond_angstrom": 2.185, "share_of_its_oxygens_on_Si": 0.53, "share_of_its_oxygens_on_Hf": 0.35}, "Gd": {"effective_coordination_number": 5.63, "oxygen_bond_angstrom": 2.287, "share_of_its_oxygens_on_Si": 0.43, "share_of_its_oxygens_on_Hf": 0.52}}, "Si_O_Si_bridges": 41, "oxygens_on_one_Si": 14, "O_O_bonds": 0}, "HSE06_on_that_structure": {"slab_gap_eV": 3.278}, "structure_from_the_learned_potentials": {"cell_angstrom": [10.5, 10.5, 30.0], "elements": "O Si Si O O Si Si O O Si O O Si O O O O O Si O O O O O O O O O Si O O Si O O O Si Si O O O Si O O O Si O O Si O O Si Si Si O Si O O O O Si O O Si Si Si O Si Si O O O O Hf Hf O Hf Hf O O O Hf Hf O O O O O O O O O O Hf O O O Hf Hf Hf O O O O O O Hf O Hf O O O O O O O O O Hf Hf Hf O O O Hf O O O Hf O O Hf Hf Hf O O Hf O O Hf O O Hf O Hf Gd Gd O O O O O O Ce O O Gd Gd Ce Ce O O O O O Ce O", "tags": "1000101111101001001100001010101011101111000010000101110001101010001001101211121122121222121222211212211122211212112222212111111212112122221111221111111111111111111111", "positions_angstrom": [[10.05, 0.047, 10.236], [2.773, 7.508, 6.338], [5.548, 6.995, 7.142], [3.584, 1.217, 8.083], [5.105, 1.762, 10.009], [3.217, 6.475, 8.848], [10.495, 4.981, 10.842], [6.564, 4.353, 16.985], [2.525, 1.763, 10.414], [6.432, 0.527, 15.35], [8.351, 2.515, 9.375], [2.497, 7.604, 7.937], [7.781, 8.841, 13.413], [8.548, 8.969, 6.18], [0.393, 4.509, 6.916], [2.783, 8.836, 12.181], [6.854, 7.806, 7.654], [10.115, 5.268, 9.279], [3.71, 0.979, 9.645], [5.038, 0.459, 14.496], [9.142, 8.653, 8.75], [6.147, 5.694, 6.38], [2.276, 0.732, 5.95], [8.913, 0.657, 7.717], [1.331, 4.06, 10.929], [10.33, 0.14, 5.572], [1.072, 6.808, 14.763], [8.212, 4.478, 7.623], [2.418, 7.086, 15.69], [4.796, 1.503, 5.8], [9.187, 4.159, 11.388], [2.027, 4.667, 6.87], [3.141, 7.098, 10.331], [8.668, 9.621, 12.241], [3.603, 9.868, 9.936], [0.05, 9.358, 9.17], [5.343, 3.39, 9.816], [6.326, 8.423, 12.896], [7.5, 9.936, 14.651], [0.192, 6.32, 11.704], [6.69, 4.342, 7.081], [7.545, 0.778, 5.456], [4.416, 7.71, 6.185], [2.776, 3.269, 6.46], [8.678, 0.254, 11.105], [5.593, 3.934, 8.223], [2.401, 5.958, 5.902], [9.656, 5.201, 7.732], [9.346, 6.672, 7.121], [8.426, 1.717, 11.795], [8.824, 0.057, 6.185], [7.565, 3.07, 16.783], [2.714, 8.657, 10.587], [1.119, 8.637, 10.168], [1.202, 10.078, 6.277], [2.55, 5.073, 8.358], [4.798, 6.534, 8.502], [4.573, 4.363, 18.734], [3.969, 4.011, 10.451], [6.364, 1.635, 6.213], [6.621, 3.692, 10.805], [6.475, 1.238, 7.795], [8.131, 3.066, 10.896], [3.366, 1.736, 6.567], [7.773, 1.135, 8.779], [0.888, 9.844, 7.868], [2.685, 3.212, 11.184], [8.456, 7.984, 7.445], [6.737, 3.186, 5.968], [2.958, 2.861, 12.723], [7.489, 0.105, 9.99], [1.851, 8.677, 5.684], [4.635, 3.257, 20.44], [4.536, 2.101, 24.118], [9.886, 9.747, 20.899], [8.109, 3.246, 20.345], [0.91, 8.35, 20.373], [2.785, 0.953, 24.542], [8.202, 9.898, 18.878], [2.183, 8.382, 16.576], [2.783, 10.018, 23.015], [6.289, 10.017, 23.013], [4.118, 1.619, 19.366], [4.536, 3.354, 22.536], [1.44, 3.078, 15.373], [6.288, 8.644, 24.483], [9.786, 8.643, 24.494], [8.047, 8.606, 22.531], [9.401, 8.556, 16.286], [2.784, 6.205, 24.543], [6.278, 9.786, 20.897], [4.536, 0.629, 22.727], [9.784, 4.763, 23.019], [8.036, 5.882, 22.723], [6.287, 0.952, 24.541], [2.748, 9.338, 20.744], [8.063, 8.645, 20.469], [4.536, 7.352, 24.115], [2.791, 5.455, 18.616], [1.028, 8.606, 22.531], [8.038, 3.356, 22.534], [0.87, 9.558, 18.724], [6.558, 7.468, 19.886], [4.528, 3.797, 15.03], [1.035, 0.633, 22.726], [2.783, 4.765, 23.021], [4.535, 5.879, 22.728], [0.918, 3.208, 20.355], [6.101, 4.681, 20.893], [6.288, 3.394, 24.489], [8.473, 6.73, 17.77], [8.038, 0.632, 22.723], [2.58, 0.734, 16.816], [1.296, 6.546, 19.493], [1.035, 3.354, 22.539], [2.782, 8.645, 24.483], [6.286, 6.204, 24.542], [8.038, 2.099, 24.116], [6.286, 4.766, 23.018], [6.122, 5.695, 18.925], [4.537, 8.604, 22.531], [3.755, 7.285, 14.708], [4.079, 6.68, 19.692], [0.327, 3.281, 17.004], [8.917, 7.72, 13.742], [1.377, 1.337, 19.768], [9.893, 4.613, 20.963], [8.038, 7.352, 24.114], [1.854, 3.684, 18.472], [9.782, 3.392, 24.493], [9.966, 0.607, 19.178], [2.809, 0.249, 18.688], [1.032, 7.353, 24.116], [2.746, 4.229, 20.834], [9.783, 6.2, 24.543], [9.786, 10.014, 23.017], [9.786, 0.948, 24.544], [1.034, 5.88, 22.727], [4.651, 8.425, 20.375], [7.914, 4.909, 19.261], [4.496, 9.567, 18.779], [9.774, 5.693, 18.986], [2.786, 3.394, 24.494], [1.035, 2.099, 24.121], [0.692, 9.881, 16.246], [4.425, 8.997, 13.59], [8.963, 3.684, 16.193], [6.408, 2.164, 20.54], [0.857, 9.694, 14.046], [9.943, 3.523, 18.885], [2.984, 5.854, 16.648], [6.234, 10.366, 16.817], [3.214, 2.27, 14.788], [9.556, 1.881, 20.672], [9.554, 7.321, 20.273], [9.45, 6.341, 15.654], [6.163, 0.648, 18.982], [5.343, 5.66, 15.619], [7.41, 8.371, 16.945], [10.306, 1.255, 17.299], [0.233, 5.407, 17.195], [5.618, 6.912, 17.37], [6.994, 2.027, 15.616], [7.166, 6.757, 15.318], [0.471, 8.137, 12.875], [7.644, 2.271, 18.227]]}, "structure_after_r2SCAN": {"cell_angstrom": [10.5, 10.5, 30.0], "elements": "O Si Si O O Si Si O O Si O O Si O O O O O Si O O O O O O O O O Si O O Si O O O Si Si O O O Si O O O Si O O Si O O Si Si Si O Si O O O O Si O O Si Si Si O Si Si O O O O Hf Hf O Hf Hf O O O Hf Hf O O O O O O O O O O Hf O O O Hf Hf Hf O O O O O O Hf O Hf O O O O O O O O O Hf Hf Hf O O O Hf O O O Hf O O Hf Hf Hf O O Hf O O Hf O O Hf O Hf Gd Gd O O O O O O Ce O O Gd Gd Ce Ce O O O O O Ce O", "tags": "1000101111101001001100001010101011101111000010000101110001101010001001101211121122121222121222211212211122211212112222212111111212112122221111221111111111111111111111", "positions_angstrom": [[10.037, 0.01, 10.276], [2.773, 7.508, 6.338], [5.548, 6.995, 7.142], [3.584, 1.217, 8.083], [5.093, 1.762, 10.012], [3.217, 6.475, 8.848], [10.484, 4.998, 10.845], [6.301, 4.27, 17.032], [2.511, 1.788, 10.414], [6.248, 0.479, 15.364], [8.352, 2.51, 9.381], [2.497, 7.604, 7.937], [7.663, 8.814, 13.416], [8.548, 8.969, 6.18], [0.393, 4.509, 6.916], [2.68, 8.81, 12.193], [6.854, 7.806, 7.654], [10.115, 5.268, 9.279], [3.69, 0.988, 9.652], [4.861, 0.47, 14.487], [9.142, 8.653, 8.75], [6.147, 5.694, 6.38], [2.276, 0.732, 5.95], [8.913, 0.657, 7.717], [1.325, 4.092, 10.943], [10.33, 0.14, 5.572], [0.952, 6.808, 14.779], [8.212, 4.478, 7.623], [2.28, 7.07, 15.739], [4.796, 1.503, 5.8], [9.18, 4.165, 11.388], [2.027, 4.667, 6.87], [3.141, 7.096, 10.334], [8.563, 9.611, 12.259], [3.56, 9.88, 9.974], [0.05, 9.358, 9.17], [5.33, 3.393, 9.822], [6.225, 8.352, 12.882], [7.322, 9.919, 14.629], [0.162, 6.349, 11.69], [6.69, 4.342, 7.081], [7.545, 0.778, 5.456], [4.416, 7.71, 6.185], [2.776, 3.269, 6.46], [8.649, 0.239, 11.122], [5.593, 3.934, 8.223], [2.401, 5.958, 5.902], [9.656, 5.201, 7.732], [9.346, 6.672, 7.121], [8.409, 1.714, 11.794], [8.824, 0.057, 6.185], [7.333, 3.012, 16.84], [2.678, 8.644, 10.596], [1.104, 8.603, 10.138], [1.202, 10.078, 6.277], [2.55, 5.073, 8.358], [4.798, 6.534, 8.502], [4.23, 4.236, 18.766], [3.966, 4.009, 10.484], [6.364, 1.635, 6.213], [6.617, 3.692, 10.8], [6.475, 1.238, 7.795], [8.125, 3.067, 10.9], [3.366, 1.736, 6.567], [7.773, 1.135, 8.779], [0.888, 9.844, 7.868], [2.665, 3.225, 11.212], [8.456, 7.984, 7.445], [6.737, 3.186, 5.968], [2.895, 2.866, 12.755], [7.48, 0.101, 9.983], [1.851, 8.677, 5.684], [4.286, 3.133, 20.472], [4.188, 1.924, 24.141], [9.545, 9.606, 20.936], [7.775, 3.156, 20.356], [0.578, 8.214, 20.415], [2.436, 0.775, 24.565], [7.893, 9.746, 18.906], [2.009, 8.353, 16.638], [2.434, 9.841, 23.037], [5.94, 9.84, 23.036], [3.774, 1.488, 19.436], [4.187, 3.177, 22.559], [1.164, 2.935, 15.419], [5.939, 8.467, 24.506], [9.437, 8.466, 24.517], [7.698, 8.429, 22.554], [9.178, 8.476, 16.266], [2.435, 6.028, 24.566], [5.945, 9.633, 20.925], [4.187, 0.452, 22.75], [9.435, 4.586, 23.042], [7.687, 5.705, 22.746], [5.938, 0.775, 24.564], [2.421, 9.188, 20.776], [7.732, 8.502, 20.509], [4.187, 7.174, 24.138], [2.438, 5.321, 18.631], [0.679, 8.428, 22.554], [7.689, 3.179, 22.557], [0.564, 9.42, 18.768], [6.24, 7.344, 19.899], [4.23, 3.68, 15.222], [0.686, 0.456, 22.748], [2.434, 4.588, 23.044], [4.186, 5.702, 22.751], [0.587, 3.067, 20.4], [5.748, 4.556, 20.922], [5.938, 3.216, 24.512], [8.332, 6.602, 17.722], [7.689, 0.455, 22.746], [2.309, 0.669, 16.912], [0.99, 6.424, 19.557], [0.686, 3.177, 22.562], [2.433, 8.468, 24.506], [5.937, 6.027, 24.564], [7.689, 1.922, 24.139], [5.937, 4.588, 23.041], [5.77, 5.568, 18.976], [4.188, 8.427, 22.554], [3.624, 7.26, 14.761], [3.774, 6.56, 19.647], [0.074, 3.161, 17.08], [8.815, 7.707, 13.743], [1.04, 1.193, 19.843], [9.553, 4.457, 21.006], [7.688, 7.174, 24.137], [1.567, 3.516, 18.533], [9.433, 3.214, 24.515], [9.656, 0.445, 19.231], [2.491, 0.117, 18.77], [0.684, 7.175, 24.138], [2.407, 4.089, 20.882], [9.434, 6.023, 24.566], [9.437, 9.836, 23.039], [9.437, 0.771, 24.567], [0.684, 5.703, 22.75], [4.327, 8.289, 20.393], [7.596, 4.862, 19.329], [4.174, 9.445, 18.821], [9.487, 5.589, 19.016], [2.437, 3.217, 24.517], [0.686, 1.921, 24.144], [0.444, 9.821, 16.25], [4.329, 8.974, 13.608], [8.734, 3.646, 16.276], [6.07, 2.081, 20.548], [0.816, 9.742, 14.048], [9.654, 3.472, 18.91], [2.799, 5.818, 16.684], [5.991, 10.25, 16.79], [2.961, 2.159, 14.847], [9.196, 1.764, 20.636], [9.229, 7.204, 20.288], [9.296, 6.242, 15.674], [5.858, 0.533, 19.0], [5.148, 5.576, 15.633], [7.188, 8.263, 16.978], [10.022, 1.163, 17.386], [0.103, 5.292, 17.269], [5.435, 6.815, 17.392], [6.818, 1.967, 15.651], [6.962, 6.717, 15.308], [0.373, 8.141, 12.916], [7.372, 2.203, 18.272]]}, "run_times": ["melt and quench of 2 cells with the learned potential PET-MAD, 64 runs (166 atoms): 2,301 to 6,951 s each on 4 vCPUs (AMD EPYC, Intel Xeon).", "r²SCAN relaxation in VASP, 128 runs (166 atoms): 1,410 to 22,341 s each on 16 vCPUs (AMD EPYC, Intel Xeon).", "HSE06 single point in VASP, 4 runs (166 atoms): 1,555 to 2,785 s each on 16 vCPUs (AMD EPYC, Intel Xeon)."]}